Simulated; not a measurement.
{"formula": "Tl2TeOF4", "space_group": "Cmcm", "property": "one free layer's structure and bands, and the energy to peel it off the crystal", "method": {"name": "r²SCAN+rVV10, with HSE06 for the gap that is marked so", "program": "dft", "known_error": "In our tests its exfoliation energies lay within the wide scatter of measurements for three crystals and 35% under the one measurement for a fourth, the gaps of 11 monolayers were on average a fifth narrower than tunnelling spectra give on a substrate (which itself narrows them), and the ionisation energies of three dichalcogenides were within 0.15 eV of the usual values on a substrate, so that with the narrow gaps their affinities came out 0.4 to 0.6 eV too large, while wide-gap BN's ionisation energy was 1.5 eV too small. Those tests were all without HSE06."}, "notes": ["The layer's other figures leave out spin–orbit coupling.", "The shortest contact between the crystal's layers is F–F.", "The layer was relaxed with about 14 Å of vacuum between its images, keeping its symmetry, and wasn't tested for distortions or unstable vibrations. Its cell is converged to about 0.3% by its stress, with any steps made between relaxations in fixed cells.", "The space group and the ground state are the bulk crystal's, as are the sizes of the errors in the later notes, though their warnings about the method hold for the layer too.", "The remaining notes are on the crystal's structure and ground state.", "The gap of a halide in r²SCAN+rVV10 is typically 25 to 35% too narrow, by our tests.", "With spin–orbit coupling a gap in r²SCAN+rVV10 is usually too narrow, so it needn't be nearer the real one than the gap without."], "caution": "Some of these results are doubtful; see the notes after them.", "structure": {"free_layer": {"layer_group_in_its_standard_setting": "p4/nmm", "cell": {"a": 6.62, "b": 6.62, "gamma": 90.0}, "columns": ["element", "x", "y", "height_Å"], "atoms": [["Tl", 0.0, 0.0, -2.377], ["Tl", 0.0, 0.5, 0.0], ["Tl", 0.5, 0.0, 0.0], ["Tl", 0.5, 0.5, 2.377], ["Te", 0.5, 0.5, -1.906], ["Te", 0.0, 0.0, 1.906], ["O", 0.5, 0.5, -0.095], ["O", 0.0, 0.0, 0.095], ["F", 0.2797, 0.2797, -1.816], ["F", 0.2797, 0.7203, -1.816], ["F", 0.7203, 0.2797, -1.816], ["F", 0.7203, 0.7203, -1.816], ["F", 0.2203, 0.2203, 1.816], ["F", 0.2203, 0.7797, 1.816], ["F", 0.7797, 0.2203, 1.816], ["F", 0.7797, 0.7797, 1.816]], "relaxed_in": "r²SCAN+rVV10"}, "bulk_crystal": {"cell": {"a": 6.732, "b": 13.247, "c": 6.534}, "sites": [["Tl", "4c", 0, 0.0685, 0.25], ["Tl", "4c", 0, 0.7513, 0.25], ["Te", "4c", 0, 0.3934, 0.25], ["O", "4c", 0, 0.2567, 0.25], ["F", "16h", 0.2158, 0.3858, 0.025]], "relaxed_in": "r²SCAN+rVV10", "starting_structure": "a calculated one, made by putting other elements into a structure from the Materials Project or the Crystallography Open Database and relaxing it with the learned potential PET-OMat"}}, "values": {"exfoliation_energy_meV_per_Å2": 19.5, "exfoliation_energy_meV_per_atom": 53, "layer_band_gap_eV": 4.63, "layer_gap_is_direct": false, "layer_least_direct_gap_eV": 4.87, "layer_valence_top_at": "Γ", "layer_conduction_bottom_at": "M", "layer_band_gap_hse06_eV": 5.27, "layer_band_gap_with_spin_orbit_eV": 4.4, "layer_ionisation_energy_eV": 6.22, "layer_electron_affinity_eV": 1.6, "layer_magnetic_order": "none", "layer_thickness_between_outermost_nuclei_Å": 4.75, "layer_strain_when_freed_percent": {"least": -1.6, "greatest": 1.2}, "layer_spacing_in_the_crystal_Å": 6.62, "shortest_contact_between_layers_Å": 3.04}, "ground_state": {"method": "r²SCAN+rVV10", "program": "dft", "energy_above_hull_meV_per_atom": 12, "magnetic_order": "none"}, "notes_on_the_results": {"notes": ["Where the edges lie is less sure than the gap, since other valleys may come close.", "In HSE06, by the DFT code, at the same positions and without spin–orbit coupling, the layer's gap is 5.27 eV, indirect by 0.24 eV. The crystal's gap in HSE06 is 4.51 eV.", "In the DFT code's r²SCAN+rVV10, the layer's gap is 4.40 eV with spin–orbit coupling and 4.63 eV without."]}, "run_times": {"this_property": ["r²SCAN+rVV10 single point, 11 runs (16 atoms): from 8 s (4×4×4 k-mesh) to 27 s (16 k-points, cell with vacuum) on 4 vCPUs, summing to 3.3 min.", "r²SCAN+rVV10 relaxation in a fixed cell, 4 runs (16 atoms, 16 k-points, cell with vacuum): from 8 s (6 steps) to 21 s (5 steps) on 16 vCPUs, summing to 55 s.", "r²SCAN+rVV10 single point with band energies, 11 runs (16 atoms, 16 k-points, cell with vacuum): from 6 s (bands at 22 k-points) to 36 s (bands at 15 k-points) on 16 vCPUs, summing to 2.6 min.", "r²SCAN+rVV10 single point with band energies (16 atoms, 16 k-points, bands at 7 k-points, cell with vacuum): 17 s on 4 vCPUs (AMD EPYC).", "HSE06 single point with band energies, 2 runs (16 atoms, bands at 3 k-points): 18 s (3×3×3 k-mesh) and 56 s (9 k-points, cell with vacuum) on 16 vCPUs (Intel Xeon).", "r²SCAN+rVV10+SOC single point with band energies, 2 runs (16 atoms, 18 k-points, cell with vacuum): 10 s (with a search for the band edges over many further k-points) and 13 s (bands at 13 k-points) on 16 vCPUs (AMD EPYC).", "Together these used 97 vCPU-minutes."]}}